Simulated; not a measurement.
{"formula": "CdZn(SCN)4", "space_group": "I-4", "property": "Bader charges", "method": {"name": "r²SCAN, with Bader's analysis of the density", "program": "our DFT code", "known_error": "In our tests on over 100 crystals, our DFT code's and VASP's mean charges of an element differed by 0.01 e in the median, and by about 0.3 e at most, in perchlorates, where our DFT code's match a calculation with all the electrons."}, "notes": ["A Bader charge is not an oxidation state: in a salt it's usually smaller, and in an alloy it also counts how the atoms share the space.", "Our own script averages the atoms' charges, and gives any maximum of the density on a bond between two like atoms of a non-metal or metalloid to those atoms.", "The remaining notes are on the crystal's structure and ground state.", "The gap in r²SCAN is typically 20 to 30% too narrow, by our tests."], "values": {"mean_charges_e": {"Cd": 0.97, "Zn": 1.4, "C": 0.62, "N": -1.42, "S": 0.2}, "mean_basin_volumes_Å3": {"Cd": 19.8, "Zn": 11.2, "C": 11.5, "N": 20.4, "S": 30.1}}, "structure": {"cell": {"a": 11.115, "c": 4.548}, "sites": [["Cd", "2a", 0, 0, 0], ["Zn", "2c", 0, 0.5, 0.25], ["C", "8g", 0.0734, 0.2753, 0.8849], ["N", "8g", 0.0441, 0.3611, 0.0131], ["S", "8g", 0.1178, 0.1571, 0.6993]], "relaxed_in": "r²SCAN", "starting_structure": "a calculated one from the Materials Project"}, "ground_state": {"method": "r²SCAN", "program": "our DFT code", "energy_above_hull_meV_per_atom": 271, "magnetic_order": "none"}, "run_times": {"this_property": ["Our DFT code, r²SCAN single point with Bader charges (14 atoms, 160 k-points): 28 s on 4 vCPUs (AMD EPYC)."]}}